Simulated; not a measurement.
{"formula": "CaMg2MnH8", "space_group": "P-3m1", "property": "effective masses", "method": {"name": "r²SCAN without spin–orbit coupling or phonons, as the bare bands' conductivity masses, averaged over each edge's carriers at 300 K", "program": "The DFT code and BoltzTraP2 26.3.1"}, "notes": ["A carrier's mass is the harmonic mean over directions.", "The distance to the next band is the least at one k-point, among the states within 0.1 eV of the edge.", "The moments are held in their order, which a real crystal may have lost at 300 K. Another order, even of nearly the same energy, can halve or double a heavy mass.", "Values are capped at 50 mₑ. A heavier mass is only rough, and the interpolation's noise can make it far too light.", "The remaining notes are on the crystal's structure and ground state.", "r²SCAN can choose the wrong magnetic order, or give one to a crystal that really has none."], "caution": "Some of these results are doubtful; see the notes after them.", "structure": {"cell": {"a": 4.523, "c": 6.156}, "sites": [["Ca", "1a", 0, 0, 0], ["Mg", "2d", "1/3", "2/3", 0.3685], ["Mn", "1b", 0, 0, 0.5], ["H", "2d", "1/3", "2/3", 0.063], ["H", "6i", 0.168, 0.832, 0.6496]], "relaxed_in": "r²SCAN", "starting_structure": "a calculated one, made by putting other elements into a structure from the Materials Project or the Crystallography Open Database and relaxing it with the learned potential PET-OMat"}, "values": {"electron_mass_mₑ": 3.4, "electron_masses_by_direction_mₑ": {"in the ab plane": 2.4, "along c": 26}, "electron_density_of_states_mass_mₑ": 3.2, "effective_density_of_conduction_states_at_300_K_per_cm3": 1.4e+20, "distance_to_the_next_conduction_band_of_its_spin_eV": 2.43, "hole_mass_mₑ": 4.1, "hole_masses_by_direction_mₑ": {"in the ab plane": 2.7, "along c": "over 50"}, "hole_density_of_states_mass_mₑ": 9.5, "effective_density_of_valence_states_at_300_K_per_cm3": 7.4e+20, "distance_to_the_next_valence_band_of_its_spin_eV": 0.22}, "ground_state": {"method": "r²SCAN", "program": "dft", "energy_above_hull_meV_per_atom": 26, "magnetic_order": "antiferromagnetic", "kind_of_order_is_decided_in_this_method": false}, "notes_on_the_results": {"notes": ["Holes: 2.72 mₑ in the ab plane and 42000 along c, with a harmonic mean of 4.09. Their density-of-states mass, with all bands and valleys, is 9.51 mₑ. At the edge's own wavevector, the next band of its spin lies 0.66 eV lower. Among the states within 0.1 eV of the edge, that vertical distance falls to about 0.22 eV.", "The gap of these bands, 0.56 eV, is well under HSE06's, 2.29, but HSE06 can overstate the gaps of such compounds, so either may be the nearer.", "The real crystal may be a metal, without these band edges.", "The magnetic cell is twice as large as the crystal's primitive cell. That folds the bands, so the next band can be the same one, brought from another wavevector.", "The remaining notes are on the crystal's structure and ground state.", "The magnetic order is undecided, since the lowest states are too close to rank with confidence.", "The gap depends on the order: in r²SCAN and on the same k-points, another state, with a net moment of 1.0 μB per formula unit, has a gap that is 0.23 eV narrower.", "Without a U, the gap in r²SCAN of a compound with moments on an open d shell can be several times too narrow."], "on_the_method": {"known_error": "We have no test on magnets or on bands as narrow as its electrons' and holes', whose masses depend strongly on the functional, and whose real carriers often hop as small polarons."}}, "run_times": {"this_property": ["r²SCAN single point with band energies, 6 runs (24 atoms, 192 k-points, spin-polarised): from 4 s (bands at 1 k-point) to 30 s (bands at 320 k-points) on 16 vCPUs, summing to 1.7 min.", "BoltzTraP2, band interpolation and Boltzmann transport (24 atoms, 6 bands, 290 irreducible k-points): 6 s on 4 vCPUs (Intel Xeon).", "Together these used 27 vCPU-minutes."]}}